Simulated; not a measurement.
{"formula": "Sr3Ga4Ge4", "space_group": "C2/m", "property": "optical response and colour of a metal", "method": {"name": "r²SCAN", "program": "dft", "known_error": "In our tests on 21 metals, its reflectance near 633 nm missed the measured one by 4 percentage points in the median, but by 19 to 28 in copper, TiN and AuAl₂, and in an earlier test by 38 in VN."}, "notes": ["The spectrum is that of independent particles, without local fields or spin–orbit coupling. The free electrons' damping isn't calculated, but taken as 0.1 eV. The transitions between bands are smeared by 0.1 eV, and their lifetimes, which would smooth peaks and dips, are left out.", "A reflectance is a flat surface's at normal incidence, and the colour is that of its mirror reflection in daylight. They and ε are means over polarisations. The film is free-standing and has that mean ε, and the sunlight is AM1.5G. The sphere is far smaller than the wavelength, and a value for a range is a mean over photon energy.", "The lowest plasmon is taken as the first energy at which ε₁ rises through zero with an ε₂ under 2, or under 5 if that zero is sharp. The strongest peak of energy loss can lie far higher. Over 8 eV ε₁ often grazes zero, so the plasmon can be many eV wide, and another zero could have counted. Its energy hasn't been tested against measurement."], "structure": {"cell": {"a": 25.331, "b": 4.257, "c": 4.901, "beta": 100}, "sites": [["Sr", "2a", 0, 0, 0], ["Sr", "4i", 0.3541, 0, 0.8737], ["Ga", "4i", 0.0956, 0, 0.51], ["Ga", "4i", 0.2467, 0, 0.256], ["Ge", "4i", 0.1954, 0, 0.699], ["Ge", "4i", 0.4514, 0, 0.3868]], "relaxed_in": "r²SCAN", "starting_structure": "a calculated one from the Alexandria database"}, "values": {"unscreened_plasma_energy_of_free_electrons_eV": 3.16, "least_unscreened_plasma_energy_over_polarisations_eV": 2.19, "polarisation_of_plasmon_and_onset": "in the direction in which the crystal conducts best", "lowest_plasmon_eV": 13.18, "interband_onset_eV": null, "reflectance_percent": {"450 nm": 50, "550 nm": 48, "633 nm": 49, "650 nm": 49}, "permittivity_at_633_nm": {"ε1": 8.4, "ε2": 18}, "interband_ε2": {"0.5 eV": 42, "0.75 eV": 24, "1 eV": 21, "1.25 eV": 15, "1.5 eV": 14, "2 eV": 18, "3 eV": 18, "5 eV": 7.4}, "colour_CIELAB": {"L*": 75, "a*": 1, "b*": -1, "C*": 1}, "sunlight_absorbed_by_an_opaque_piece_percent": 49, "daylight_through_a_10_nm_film_percent": 24, "width_of_hyperbolic_range_eV": 0.0, "absorption_of_a_small_sphere_in_water_um2_per_um3": {"400 to 700 nm": 13, "700 to 1350 nm": 5.6}, "mean_interband_ε2_from_800_to_2500_nm": 21}, "ground_state": {"method": "r²SCAN", "program": "dft", "energy_above_hull_meV_per_atom": 50, "magnetic_order": "none"}, "notes_on_the_results": {"notes": ["The free electrons' plasma energy is 3.16 eV (4.0 at 4° from c, 3.1 along b and 2.2 nearly perpendicular to the bc plane). The plasmon is given for light polarised in the direction in which the crystal conducts best. That polarisation's ε₁ first rises through zero at 2.14 eV, but with an ε₂ of 12 that is too damped to count as a plasmon. The lowest zero that is sharp, or has little loss, is the plasmon at 13.18 eV.", "Up to 8 eV, the mean ε₂ of the transitions between bands has a local peak of 20 at 2.7 eV. For light polarised in the direction in which the crystal conducts best, the ε₂ of the transitions between bands is already over 1 at 0.3 eV, the lowest energy that is looked at, so no onset is given. A clear window, in which it stays under 1 just above the plasmon, is looked for only where the plasmon lies under 5 eV.", "At 633 nm, by axis, ε is −1.5 + 13i at 3° from c, 11 + 21i nearly perpendicular to the bc plane and 16 + 20i along b.", "The absorption of a small sphere of it in water has no strong, clear peak between 0.5 and 5 eV, but rises to 65 μm² per μm³ by 5 eV. The sphere's plasmon needs ε₁ near −3.5 and a small ε₂.", "From 0.3 eV, the lowest energy that is looked at, to 2.14 eV, ε₁ is negative for one polarisation and positive for another, and that is the widest of several such stretches. But to count as hyperbolic it has to be larger in size than ε₂ in both, and no such range is 0.05 eV wide. Within that stretch it comes nearest at 1.24 eV, where ε is −13 + 19i nearly perpendicular to the ab plane and 13 + 12i along b."]}, "run_times": {"this_property": ["r²SCAN single point with independent-particle optics (11 atoms, 240 k-points, 159 bands, k·p interpolation between the k-points): 63 s on 16 vCPUs (AMD EPYC)."]}}